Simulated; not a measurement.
{"formula": "ScFe2", "space_group": "P6_3/mmc", "property": "magnetic moments under pressure", "method": {"name": "r²SCAN, from cells of slightly less and more volume with the shape and atoms relaxed, at 0 K", "program": "dft", "known_error": "In our tests of r²SCAN on three strongly magnetic metals, the net moment's fall with pressure was within 12% of the measured one in two of them, but three times too small in YFe₂, and in 29 crystals whose d ln m/d ln V was 1 or more, another meta-GGA found no magnetic order in half, and typically differed by a factor of two in the rest."}, "notes": ["The remaining notes are on the crystal's structure and ground state.", "r²SCAN puts the magnetic metals Cr, Fe and Co too low in energy beside many of their compounds, so one that has been made can seem unstable, most of all where that element is among its competing phases.", "r²SCAN can give a metal moments that are too large, or that the real one lacks, and can choose the wrong order."], "structure": {"cell": {"a": 4.989, "c": 8.134}, "sites": [["Sc", "4f", "1/3", "2/3", 0.0631], ["Fe", "2a", 0, 0, 0], ["Fe", "6h", 0.8331, 0.6662, 0.25]], "relaxed_in": "r²SCAN", "starting_structure": "a calculated one from the Materials Project"}, "values": {"log_moment_slope_with_log_volume": 0.95, "hydrostatic_bulk_modulus_GPa": 111}, "ground_state": {"method": "r²SCAN", "program": "dft", "energy_above_hull_meV_per_atom": 18, "magnetic_order": "ferrimagnetic"}, "notes_on_the_results": {"notes": ["With 2% less and more volume (steps of 0.02 in ln V), and the shape and atoms relaxed, in the same magnetic order, the pressure changes by +2.34 and −2.12 GPa, which is a bulk modulus of 111 GPa. Each 1% of volume changes a by 0.33% and c by 0.34%.", "The integral of the spin density's size, which is 2.18 μB per atom, changes by −1.92% when squeezed and by +1.87% when stretched, so d ln m/d ln V is 0.95. The net moment changes by −0.055 and +0.059 μB per formula unit.", "The remaining notes are on the crystal's structure and ground state.", "The crystal lies 18 meV per atom above another structure of this formula, a measured one (COD 1523284) in space group Fd-3m."]}, "run_times": {"this_property": ["r²SCAN relaxation in a fixed cell, 7 runs (12 atoms, 600 k-points, spin-polarised): from 21 s (2 steps) to 34 s (3 steps) on 16 vCPUs (AMD EPYC), summing to 2.9 min."]}}